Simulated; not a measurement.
{"formula": "Co3O4", "space_group": "Fd-3m", "property": "the elastic constants, and the bulk, shear and Young's moduli", "method": {"name": "small strains, starting from the crystal as relaxed in MS2", "program": "VASP 6.6.1", "run_in": "MS2", "as_run": ["VASP strained the relaxed crystal, in MS2."], "in_general": "The cell is strained slightly along each independent direction, its atoms are relaxed, and the elastic constants are read from the stresses, in the ground state's own method and magnetic order. The moduli are Hill's means for a dense polycrystal at 0 K. They say how a perfect crystal gives at first, and nothing of when it yields or breaks. Our DFT code, VASP or ABINIT gives the forces and stresses, and our own scripts fit the constants to them. Outside our DFT code they also relax the atoms, and they correct VASP's stress for its cutoff."}, "notes": ["VASP strained the relaxed crystal, in MS2."], "structure": {"origin_choice": 2, "cell": {"a": 8.065}, "sites": [["Co", "8a", 0.125, 0.125, 0.125], ["Co", "16d", 0.5, 0.5, 0.5], ["O", "32e", 0.2636, 0.2636, 0.2636]], "relaxed_in": "MS2", "starting_structure": "a measured one from the Crystallography Open Database"}, "values": {"bulk_modulus_in_GPa": 226, "shear_modulus_in_GPa": 89, "Young's_modulus_in_GPa": 235}, "notes_on_the_results": {"notes": ["Elastic constants in GPa (atoms relaxed under strains of about 1%, averaged over magnetic domains): C₁₁ = 312, C₁₂ = 183, C₄₄ = 109.", "A polycrystal, by Hill's mean: bulk modulus 226 GPa, shear modulus 88.5 GPa, Young's modulus 235 GPa, Poisson's ratio 0.33."]}, "run_times": {"this_calculation": ["The learned potential PET-OMat, finite-difference Hessian to precondition DFT's relaxation, 5 runs (28 atoms): 11 to 12 s each on 4 vCPUs (AMD EPYC), summing to 57 s.", "VASP, MS2 relaxation in a fixed cell for the elastic constants, 5 runs (28 atoms, 108 k-points, spin-polarised): from 37 min (4 steps) to 2.5 h (13 steps) on 32 vCPUs, summing to 6.4 h.", "Together these used 204 vCPU-hours."]}}